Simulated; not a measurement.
{"formula": "MnAl2", "space_group": "P4/mmm", "property": "magnetocrystalline anisotropy and orbital moments", "method": {"name": "r²SCAN with spin–orbit coupling, in the projected form, by second variation, summed by tetrahedra", "program": "dft", "known_error": "On 20 ferromagnetic metals in our tests, given their measured structures and orders, it had the measured easy direction for 16 and the anisotropy constant within a factor of two for 10, but another order can reverse its sign. r²SCAN has no unique form for spins that can tilt. On 60 random magnets with small cells, in the DFT code but with smearing, older PAW data and coarser k-meshes, the spin–orbit part in its multicollinear form, which we trust less, differed from the projected form's by a median of 21%, and had the other sign for 6. In the projected form, second variation came within 10% of self-consistent runs for 56 of the 58 of those that had both."}, "notes": ["The anisotropy is for 0 K, and includes the dipolar energy. We haven't tested the orbital moments against measurements.", "The remaining notes are on the crystal's structure and ground state.", "r²SCAN can give a metal moments that are too large, or that the real one lacks, and can choose the wrong order."], "caution": "The crystal's structure or ground state is in some doubt; see the notes after the results.", "structure": {"cell": {"a": 4.292, "c": 2.662}, "sites": [["Mn", "1a", 0, 0, 0], ["Al", "2e", 0, 0.5, 0.5]], "relaxed_in": "r²SCAN", "starting_structure": "a calculated one from the Alexandria database"}, "values": {"anisotropy_constant_MJ_per_m3": -0.13, "anisotropy_energy_meV_per_magnetic_atom": -0.04, "easy_plane_at_right_angles_to": "c", "direction_is_clear_of_the_k_point_error": true, "orbital_moments_μB": {"spins along c": {"Mn": 0.017}, "spins along a": {"Mn": 0.018}}}, "ground_state": {"method": "r²SCAN", "program": "dft", "energy_above_hull_meV_per_atom": 101, "magnetic_order": "antiferromagnetic"}, "notes_on_the_results": {"notes": ["In the calculated order, spins are parallel out to 2.66 Å, and opposed in all of the Mn–Mn pairs at 4.29 Å and in all at 5.05 Å. The real crystal's pattern can be another.", "Spin–orbit coupling is added to the collinear state by second variation. In r²SCAN the spin moments within atomic spheres are Mn ±2.33 μB.", "The spins lie in the plane at right angles to c. Along c they cost 0.040 meV per magnetic atom more, so K = −0.131 MJ/m³, to within about 0.016 from the k-points and how they are summed.", "In meV per magnetic atom, the energy along a less that along c is made of −0.094 from spin–orbit coupling in second variation with smearing, +0.000 from removing the smearing and +0.053 from the dipolar fields between the atoms (without a sample's shape). Half the change in each element's spin–orbit energy is Mn −0.089, Al −0.005. That splits what two elements cause together equally between them, and would add up to the first part if second order were exact.", "Orbital moments are means over a site's atoms, projected on orthogonalised (Löwdin) atomic orbitals, in second variation, and positive where parallel to the atom's spin.", "The dipolar part is summed over the spin density of the run without spin–orbit coupling. It leaves out each atom's field on itself, taking an atom to be all the points that lie nearest to it. With touching spheres as the atoms, it would be +0.051 meV per magnetic atom, in place of +0.053.", "In its projected form, r²SCAN sees the spin density only along the direction that is being tested, so a tilt of the spins away from that direction has no exchange field.", "The finest k-mesh has 4,000 points. The directions' energies are summed on it by tetrahedra, which have no smearing but converge more slowly with the k-mesh. The density, the spin and orbital moments and the elements' shares have a Gaussian smearing of 0.1 eV. The PAW data and the cutoff, of 528 eV, are the defaults of the DFT code.", "The remaining notes are on the crystal's structure and ground state.", "Another structure of this formula, one from Alexandria in space group I4/mmm, lies 53 meV per atom below the crystal."]}, "run_times": {"this_property": ["r²SCAN single point (6 atoms, 500 k-points, spin-polarised): 8 s on 4 vCPUs (Intel Xeon).", "NumPy and SciPy, dipolar sum over the spin density: 3 s on 4 vCPUs (Intel Xeon).", "r²SCAN single point with force-theorem magnetic anisotropy, continued from the converged state (6 atoms, 500 k-points, 4,000-point k-mesh for the non-self-consistent bands, spin-polarised): 69 s on 4 vCPUs (Intel Xeon).", "Together these used 5.3 vCPU-minutes."]}}